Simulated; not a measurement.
{"formula": "Cs4NpF10", "space_group": "I4/m", "property": "relaxed structure and formation energy", "method": {"name": "r²SCAN", "program": "dft", "known_error": "On compounds of Pa to Cm in our tests, with or without rVV10, it missed over 50 measured formation enthalpies by 0.07 to 0.08 eV per atom and 147 volumes by 2.2% on average."}, "notes": ["A learned potential took the relaxation's first steps, and DFT finished it. No distortion of lower symmetry was looked for, except any that an order of spins or orbitals brings, so the crystal may be unstable against one.", "The values with spin–orbit coupling rest on a further run, with no atom moved and the spins started along c. All the others leave it out. With Pa to Cm we haven't tested the coupling's effect on the formation energy against measurement, and it can differ much between functionals and between programs.", "The hull is built from a list of measured and predicted phases of these elements, in the same method. Most of those were relaxed by a learned potential and then loosely by DFT, which in a few left the potential's cell as it was.", "In our tests the cohesive energies of Th to Cm missed by up to 1 eV per atom.", "A label such as F1 counts that element's sites, in the structure's order.", "The formation energy is relative to bcc Cs, α-Np and F₂ molecules.", "Our list of phases has no other structure of this formula, so none was compared.", "A partly filled 5f shell has several states in r²SCAN, and a calculation can end in one that is up to 0.1 eV per atom above the lowest, with another gap and another ranking of the magnetic orders.", "The moments on neptunium are the spins alone, without the orbital moment, which opposes the spin and is usually as large or larger. The real moments on neptunium, and their order, may be quite different, or they may vanish.", "Neptunium has no stable isotope, so this crystal is radioactive.", "Its gap is called direct or indirect in the zone of the magnetic cell, which is twice as large as the crystal's primitive cell and folds its bands. r²SCAN puts the filled 5f levels of neptunium too high and the empty ones too low, so the real gap may be much wider than r²SCAN's, as it was by 1.5 to 2 eV in our tests of three dioxides.", "r²SCAN can choose the wrong magnetic order, or give one to a crystal that really has none."], "values": {"formation_energy_eV_per_atom": -3.121, "energy_above_hull_meV_per_atom": 0, "cohesive_energy_eV_per_atom": 4.18, "band_gap_eV": 0.4, "gap_is_direct": true, "least_direct_gap_eV": 0.4, "density_g_per_cm3": 4.51, "volume_Å3_per_atom": 23.51, "magnetic_order": "antiferromagnetic", "kind_of_order_is_decided_in_this_method": true, "net_moment_μB_per_formula_unit": 0.0, "formation_energy_with_spin_orbit_eV_per_atom": -3.14, "band_gap_with_spin_orbit_eV": 0.3, "dimensions_of_bonding": 3, "is_polar": false, "nearest_neighbours_Å": {"Np–F": 2.12, "Cs–F": 2.78}, "neighbours": {"Cs": "8 F (2 at 2.78 and 6 at 3.13 to 3.23 Å, the nearest two 75° apart)", "Np": "8 F at 2.12 Å [NpF₈ cube]", "F1": "4 Cs at 2.78 Å", "F2": "1 Np at 2.12 Å and 3 Cs (1 at 3.13, 1 at 3.19 and 1 at 3.23 Å)"}, "lowest_mixture_of_other_formulas": [{"formula": "Cs2NpF8", "space_group": "I4/mmm", "share_of_atoms": 0.733, "formation_energy_eV_per_atom": -3.21, "structure_is_by_analogy": true}, {"formula": "CsF", "space_group": "Fm-3m", "share_of_atoms": 0.267, "formation_energy_eV_per_atom": -2.856, "structure_is_from": "the Materials Project"}], "energy_above_that_mixture_meV_per_atom": -5}, "structure": {"cell": {"a": 10.201, "c": 6.777}, "sites": [["Cs", "8h", 0.1952, 0.4067, 0], ["Np", "2a", 0, 0, 0], ["F", "4d", 0, 0.5, 0.25], ["F", "16i", 0.0819, 0.1484, 0.1813]], "relaxed_in": "r²SCAN", "before_relaxation": {"source": "a calculated one from the Alexandria database", "space_group": "I4/m", "cell": {"a": 10.427, "c": 6.751}, "sites": [["Cs", "8h", 0.1936, 0.4049, 0], ["Np", "2a", 0, 0, 0], ["F", "4d", 0, 0.5, 0.25], ["F", "16i", 0.0817, 0.1465, 0.1836]]}}, "notes_on_the_results": {"notes": ["The relaxed crystal is itself among the listed phases, one from Alexandria.", "Spin–orbit coupling changes the gap by at most a third, and on average narrows the direct gaps by under a third of the least one, so the bands are taken not to be inverted by it."]}, "run_times": {"relaxation_and_ground_state": ["The learned potential PET-OMat, first guess at the structure, which DFT may not use (15 atoms): 10 s on 4 vCPUs (Intel Xeon).", "r²SCAN single point, 2 runs (15 atoms): 33 s (32 k-points, spin-polarised) and 34 s (96 k-points, light settings) on 4 vCPUs (Intel Xeon).", "r²SCAN single point, 11 runs (spin-polarised): from 17 s (15 atoms, 96 k-points, light settings) to 4.5 min (30 atoms, 96 k-points, light settings) on 16 vCPUs, summing to 13 min.", "r²SCAN single point (30 atoms, 96 k-points, spin-polarised, light settings): 2.5 min on 32 vCPUs (Intel Xeon).", "r²SCAN relaxation, 4 runs (spin-polarised): from 40 s (15 atoms, 48 k-points, 5 steps) to 3.1 min (30 atoms, 36 k-points, 4 steps) on 16 vCPUs (AMD EPYC), summing to 9.6 min.", "r²SCAN single point with band energies, 3 runs (30 atoms, spin-polarised): from 39 s (24 k-points, bands at 12 k-points) to 3.7 min (72 k-points, bands at 94 k-points) on 16 vCPUs, summing to 6.7 min.", "r²SCAN+SOC single point with band energies, 2 runs (30 atoms, 24 k-points): 8.2 min (bands at 12 k-points) and 64 min (with a search for the band edges over many further k-points) on 16 vCPUs (AMD EPYC).", "Together these used 28 vCPU-hours."]}}